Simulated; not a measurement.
{"formula": "Li2SnSe3", "space_group": "Cc", "property": "Mössbauer parameters", "of": {"nucleus": "119Sn"}, "method": {"name": "r²SCAN+rVV10", "program": "dft", "known_error": "In our tests its isomer shifts missed 27 measured ones by 0.12 mm/s on average, and its splittings were typically a quarter off, and too large for tin(II)."}, "notes": ["The parameters are for atoms at rest. Velocities are for the γ ray of 23.87 keV. The splitting has the sign of eQVzz, for the excited level's tabulated quadrupole moment Q of −132 mb (Stone, IAEA, INDC(NDS)-0833, 2021).", "The isomer shift is against CaSnO₃ or SnO₂, from the density at the nucleus by a straight line that is fitted to the measured shifts of 27 sites. How well it ranks similar crystals hasn't been tested.", "Spin–orbit coupling is left out, which can move the gradients at and beside Sn. In our tests it moved some heavy elements' by next to nothing, and Bi's in Bi₂Se₃ by over half.", "The remaining notes are on the crystal's structure and ground state.", "The gap in r²SCAN+rVV10 is typically 20 to 30% too narrow, by our tests."], "values": {"sites": {"Sn": {"isomer_shift_mm_per_s": 1.56, "quadrupole_splitting_mm_per_s": 1.15, "Vzz_1e21_V_per_m2": -13.0, "asymmetry": 0.63, "Vzz_axis": "at 32° to its shortest bond (to Se)"}}}, "structure": {"cell": {"a": 12.522, "b": 7.21, "c": 7.826, "beta": 120.98}, "sites": [["Li", "4a", 0, 0.0658, 0], ["Li", "4a", 0.1739, 0.4123, 0.5264], ["Sn", "4a", 0.3172, 0.0852, -0.0068], ["Se", "4a", 0.1235, 0.0972, 0.3746], ["Se", "4a", 0.2921, 0.4174, 0.897], ["Se", "4a", 0.4575, 0.0797, 0.3828]], "relaxed_in": "r²SCAN+rVV10", "starting_structure": "a measured one from the Crystallography Open Database"}, "ground_state": {"method": "r²SCAN+rVV10", "program": "dft", "energy_above_hull_meV_per_atom": 0, "magnetic_order": "none"}, "notes_on_the_results": {"notes": ["By Löwdin's projections, Sn's valence shell holds 1.24 s and 2.02 p electrons, of which the p orbital along the axis of Vzz holds 0.71 electrons, and the two across it 0.66 each on average. These counts move charge from anions to cations, so they compare only between sites with like neighbours, and to about 0.03 electron. In our tests an imbalance of under 0.2 electron followed the gradient poorly. In a few test crystals an s electron was worth about +3.6 mm/s of shift, and a p electron −0.4."]}, "run_times": {"this_property": ["r²SCAN+rVV10 single point with electric field gradients (12 atoms, 5×5×5 k-mesh): 14 s on 16 vCPUs (AMD EPYC).", "r²SCAN+rVV10 single point (12 atoms, 5×5×5 k-mesh): 16 s on 16 vCPUs (AMD EPYC).", "Together these used 8.0 vCPU-minutes."]}}